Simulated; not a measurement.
{"formula": "Ca6Mg2Ir", "space_group": "Fm-3m", "property": "plasma frequency and Fermi velocity", "method": {"name": "r²SCAN", "program": "The DFT code and BoltzTraP2 26.3.1", "known_error": "In our tests on 28 metals, its plasma frequencies missed the measured ones by 13% in the median and were mostly too high, most of all in the magnets Fe and FeSn, at 1.7 and 2.6 times the measured."}, "notes": ["BoltzTraP2 interpolated the bands from 413 irreducible k-points. The sums over the Fermi surface are at 300 K, without spin–orbit coupling. The plasma frequency is Drude's, unscreened. All electrons are taken to have one mean free path λ, which isn't calculated. Correlations that make electrons heavier are left out."], "values": {"plasma_frequency_eV": 3.38, "rms_fermi_velocity_1e5_m_per_s": 5.28, "resistivity_times_mean_free_path_1e-16_ohm_m2": 23.9}, "structure": {"cell": {"a": 10.82}, "sites": [["Ca", "24e", 0.2497, 0, 0], ["Mg", "8c", 0.25, 0.25, 0.25], ["Ir", "4a", 0, 0, 0]], "relaxed_in": "r²SCAN", "starting_structure": "a calculated one from the Alexandria database"}, "ground_state": {"method": "r²SCAN", "program": "dft", "energy_above_hull_meV_per_atom": 79, "magnetic_order": "none"}, "notes_on_the_results": {"notes": ["On their own k-mesh, these sums have 0.55 states per eV and atom at the Fermi level."]}, "run_times": {"this_property": ["r²SCAN single point with band energies, 3 runs (9 atoms, 5×5×5 k-mesh): from 8 s (bands at 16 k-points) to 16 s (bands at 72 k-points) on 4 vCPUs (AMD EPYC), summing to 38 s.", "r²SCAN single point with band energies, 6 runs (9 atoms, 5×5×5 k-mesh): from 8 s (bands at 165 k-points) to 17 s (bands at 320 k-points) on 16 vCPUs (AMD EPYC), summing to 83 s.", "BoltzTraP2, band interpolation and Boltzmann transport, 5 runs (9 atoms): from 4 s (7 bands, 35 irreducible k-points) to 8 s (7 bands, 413 irreducible k-points) on 4 vCPUs (AMD EPYC), summing to 27 s.", "Together these used 26 vCPU-minutes."]}}